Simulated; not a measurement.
{"formula": "La2MgZnTe5", "space_group": "Cmc2_1", "property": "doping limits", "method": {"name": "r²SCAN+rVV10 supercells of the charged native defects, at one k-point, corrected for their size, and set against HSE06's band edges", "program": "VASP 6.6.1, with our DFT code for the band edges and the permittivity, and pydefect 0.10.1 for the correction", "known_error": "Where two crystals' limits differed by 0.75 eV or more, the one with the lower value had reached the higher measured carrier density in 26 of 26 p-type pairs, mostly against three oxides, and 36 of 47 n-type ones, and in wide gaps the limits can be too hopeful by 0.7 eV or more."}, "notes": ["A limit is the Fermi level at which the first of these native defects costs nothing, and says nothing of whether a dopant dissolves or is shallow.", "The remaining notes are on the crystal's structure and ground state.", "Without spin–orbit coupling, a narrow gap in r²SCAN+rVV10 of a compound of Sb, Te, Hg or Tl can be too wide as well as too narrow.", "With spin–orbit coupling a gap in r²SCAN+rVV10 is usually too narrow, so it needn't be nearer the real one than the gap without."], "caution": "Some of these results are doubtful; see the notes after them.", "values": {"host_band_gap_eV": 1.37, "p_type_limit_above_valence_band_eV": 0.11, "n_type_limit_below_conduction_band_eV": -0.01, "growth_for_these_limits": "the best for each doping"}, "structure": {"cell": {"a": 4.366, "b": 19.011, "c": 12.95}, "sites": [["La", "4a", 0, 0.1132, 0], ["La", "4a", 0, 0.1307, 0.3839], ["Mg", "4a", 0, 0.2025, 0.6738], ["Zn", "4a", 0, 0.4367, 0.2318], ["Te", "4a", 0, 0.0468, 0.6246], ["Te", "4a", 0, 0.2861, 0.0231], ["Te", "4a", 0, 0.3103, 0.3335], ["Te", "4a", 0, 0.3544, 0.688], ["Te", "4a", 0, 0.4977, 0.9078]], "relaxed_in": "r²SCAN+rVV10", "starting_structure": "a calculated one from the Alexandria database"}, "ground_state": {"method": "r²SCAN+rVV10", "program": "our DFT code", "energy_above_hull_meV_per_atom": 21, "magnetic_order": "none"}, "notes_on_the_results": {"notes": ["The limits are from vacancies of La, Mg, Zn and Te; interstitial La, Mg, Zn and Te; the antisites Te on La, Te on Mg, Te on Zn, La on Te, La on Mg, La on Zn, Mg on Te, Zn on Te, Mg on La and Zn on La. Of the sites of Te, only three were calculated. Net charges are in brackets, with any spin. With its electrons paired, each is taken at its usual charges, or, if it has none, at growing charges of both signs, up to one that is too great for it, and beyond 4 only as far as its ions' full charges lead. Unpaired electrons are tried where one of those states has a level for them. A listed state needn't be the defect's stable one anywhere in the gap, and at a high charge may include carriers that the host traps beside it. The supercell has 54 atoms, and its images lie 11.5 Å apart. There, at one mean-value k-point, away from Γ, VASP relaxed 160 defect structures with PBEsol, and then, with r²SCAN+rVV10, each defect's best at each charge that it held. A relaxation stops, often at its first step in the second functional, once it is predicted to gain under 4 meV more in the first or 8 meV in the second, and that gain is counted. One that runs out of steps may have up to 50 meV left. The size correction (after Kumagai and Oba) uses a static permittivity of 19 to 20 by axis.", "Aligned by the mean electrostatic potential, HSE06's valence-band top lies 0.24 eV below r²SCAN+rVV10's, and its conduction-band bottom 0.07 eV above r²SCAN+rVV10's, whose gap is 1.06 eV with the supercell's settings. These values leave out spin–orbit coupling, which narrows the ground state's gap by 0.20 eV. The chemical potentials are bounded by the crystal's competing phases, calculated in our DFT code with r²SCAN+rVV10 at 0 K. Any lower form of its own formula is ignored. These energies put the crystal 21 meV per atom above its competing phases of other formulas, which is within the functional's error, so it is taken as level with them, which narrows the chemical potentials' range or fixes them.", "p-type limit: 0.11 eV, counted from the valence-band top into the gap. With the Fermi level there, La on Mg (+) costs nothing. By HSE06's edges that is too near the edge to tell whether p-type doping is hindered. This is with chemical potentials, counted from the elements at 0 K, of −4.02 eV for La, −1.60 eV for Mg, −0.61 eV for Zn and −0.46 eV for Te, in equilibrium with solid La₂Te₃ (structure by analogy), solid MgTe from the Materials Project, solid ZnTe from the Materials Project and solid La₆Te₁₁ from our own calculations. The limit depends on how stable solid La₂Te₃ and solid La₆Te₁₁ really are, for which only a predicted structure was used.", "In that growth, with the Fermi level at the valence-band top, the formation energies, in the order in which the donors would pin it, are −0.11 eV for La on Mg (+), 0.39 eV for interstitial Zn (2+), 0.72 eV for the Te vacancy (2+), 1.95 eV for Te on Zn (4+), 1.00 eV for interstitial Mg (2+), 1.11 eV for Te on Mg (2+), 2.23 eV for Mg on Te (4+), 1.77 eV for Te on Zn (3+, spin 1/2), 3.45 eV for La on Te (5+), 1.64 eV for Zn on Te (2+), 1.68 eV for Te on Zn (2+), 3.43 eV for La on Te (4+, spin 1/2), 3.19 eV for interstitial La (3+), 1.16 eV for La on Zn (+), 3.68 eV for La on Te (3+), 2.61 eV for Mg on Te (2+), 1.74 eV for the Te vacancy (+, spin 1/2), 3.58 eV for La on Te (2+, spin 1/2), 1.87 eV for Te on Mg (+, spin 1/2), 3.92 eV for interstitial La (2+, spin 1/2), 2.17 eV for Te on La (+), 2.21 eV for Te on Zn (+, spin 1/2), 2.60 eV for Zn on Te (+, spin 1/2), 3.32 eV for Mg on Te (+, spin 1/2) and 4.79 eV for La on Te (+). Where a defect costs more at a greater charge, by these energies it never takes that charge with the Fermi level in the gap. La on Mg (+) has 6 Te at 3.11 to 3.17 Å and 2 Zn at 3.55 to 3.57 Å, where Mg had 6 Te at 2.89 to 3.03 Å and 2 Zn at 3.51 Å.", "n-type limit: −0.01 eV, counted from the conduction-band bottom into the gap, and so inside the band. Only with the Fermi level there would the Mg vacancy (2−) cost nothing. By HSE06's edges that is too near the edge to tell whether n-type doping is hindered. This is with chemical potentials, counted from the elements at 0 K, of −3.15 eV for La, −1.02 eV for Mg, −0.03 eV for Zn and −1.04 eV for Te, in equilibrium with solid La₂Te₃ (structure by analogy), solid MgTe from the Materials Project, solid ZnTe from the Materials Project and solid LaZn₁₃ from the Materials Project. The limit depends on how stable solid La₂Te₃ really is, for which only a predicted structure was used.", "In that growth, with the Fermi level at the conduction-band bottom, the formation energies, in the order in which the acceptors would pin it, are 0.02 eV for the Mg vacancy (2−), 0.09 eV for the Zn vacancy (2−), 0.40 eV for the La vacancy (3−), 1.18 eV for the La vacancy (2−, spin 1/2), 0.59 eV for Mg on La (−), 3.36 eV for Te on La (4−, spin 1/2), 4.24 eV for Te on La (5−), 3.56 eV for Zn on Te (4−), 2.71 eV for Te on La (3−), 2.74 eV for the Te vacancy (3−, spin 1/2), 2.78 eV for Zn on Te (3−, spin 1/2), 2.19 eV for Zn on Te (2−), 2.21 eV for the Te vacancy (2−), 1.15 eV for the Zn vacancy (−, spin 1/2), 1.16 eV for Zn on La (−), 1.23 eV for the Mg vacancy (−, spin 1/2), 4.95 eV for Mg on Te (4−), 4.16 eV for Mg on Te (3−, spin 1/2), 2.84 eV for Te on La (2−, spin 1/2), 3.53 eV for Mg on Te (2−), 1.85 eV for the Te vacancy (−, spin 1/2), 1.94 eV for Zn on Te (−, spin 1/2), 5.87 eV for La on Te (3−), 4.12 eV for interstitial Te (2−), 2.79 eV for Te on La (−), 3.14 eV for Mg on Te (−, spin 1/2), 3.98 eV for interstitial Te (−, spin 1/2) and 4.79 eV for La on Te (−). Where a defect costs more at a greater charge, by these energies it never takes that charge with the Fermi level in the gap. Around the Mg vacancy (2−), its 6 nearest Te (at first 2.89 to 3.03 Å away) move about 0.05 Å outwards, and its 2 nearest Zn (at first 3.51 Å away) move about 0.15 Å inwards.", "Te on La (3+), Te on La (2+), Te on Mg (4+), Te on Mg (3+), Zn on Te (4+) and Zn on Te (3+) are left out, since each doesn't hold that charge here, and takes electrons from the valence band or from distant atoms. La on Te (2−) is left out, since it doesn't hold that charge here, and gives electrons to the conduction band or to distant atoms. Whether a defect holds a charge was tested only in PBEsol or r²SCAN, so a state that is left out might be held with the Fermi level between r²SCAN's band edge and HSE06's. Both limits lie beyond r²SCAN's own band edges, so such a state could pin the Fermi level sooner. A hole or an electron in a wide orbital that is made of a band's own states is taken to move with that band's edge from r²SCAN to HSE06. The formation energies above include that change, which is 0.48 eV for Te on Zn (4+), 0.24 eV for Te on Zn (3+, spin 1/2), 0.14 eV for the Te vacancy (2−), 0.07 eV for the Te vacancy (−, spin 1/2), 0.22 eV for the Te vacancy (3−, spin 1/2), 0.24 eV for the Mg vacancy (−, spin 1/2), 0.24 eV for the Zn vacancy (−, spin 1/2), 0.14 eV for La on Te (3−), 0.14 eV for Mg on Te (4−), 0.07 eV for Mg on Te (3−, spin 1/2), 0.14 eV for Zn on Te (4−) and 0.07 eV for Zn on Te (3−, spin 1/2)."]}, "run_times": {"this_property": ["Our DFT code, r²SCAN single point, 2 runs (18 atoms): 21 s (20 k-points) and 51 s (80 k-points) on 4 vCPUs (AMD EPYC).", "Our DFT code, r²SCAN single point with band energies (18 atoms, 20 k-points, bands at 48 k-points): 22 s on 16 vCPUs (AMD EPYC).", "Our DFT code, r²SCAN single point with band energies, 2 runs (18 atoms): 28 s (60 k-points, bands at 4 k-points) and 34 s (20 k-points, bands at 16 k-points) on 4 vCPUs (AMD EPYC).", "Our DFT code, HSE06 single point with band energies (18 atoms, 48 k-points, bands at 1 k-point): 13 min on 32 vCPUs (AMD EPYC).", "Our DFT code, r²SCAN DFPT Γ-point phonons, permittivity and Born charges with their ground state (18 atoms, 81 k-points, further k-points of its own for the field's response): 5.0 min on 16 vCPUs (AMD EPYC).", "pydefect, finite-size charge corrections, 215 runs: 2 to 3 s each on 4 vCPUs, summing to 7.6 min.", "Its runs, timed or not, include those on the perfect crystal, and any on an element, but not those behind its hull of competing phases."]}}